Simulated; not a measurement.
{"formula": "Zr4RhCu3", "space_group": "R-3m", "property": "Bader charges", "method": {"name": "r²SCAN, with Bader's analysis of the density", "program": "our DFT code", "known_error": "In our tests on over 100 crystals, our DFT code's and VASP's mean charges of an element differed by 0.01 e in the median, and by about 0.3 e at most, in perchlorates, where our DFT code's match a calculation with all the electrons."}, "notes": ["A Bader charge is not an oxidation state: in a salt it's usually smaller, and in an alloy it also counts how the atoms share the space.", "Our own script averages the atoms' charges, and gives any maximum of the density on a bond between two like atoms of a non-metal or metalloid to those atoms.", "Electrons between the atoms, as in an electride, count as an atom's unless the density has a maximum there."], "values": {"mean_charges_e": {"Zr": 1.36, "Rh": -2.02, "Cu": -1.14}, "mean_basin_volumes_Å3": {"Zr": 15.1, "Rh": 24.2, "Cu": 18.2}}, "structure": {"cell": {"a": 4.608, "c": 22.686}, "sites": [["Zr", "6c", 0, 0, 0.1241], ["Zr", "6c", 0, 0, 0.3744], ["Rh", "3a", 0, 0, 0], ["Cu", "3b", 0, 0, 0.5], ["Cu", "6c", 0, 0, 0.2447]], "relaxed_in": "r²SCAN", "starting_structure": "a calculated one from the Alexandria database"}, "ground_state": {"method": "r²SCAN", "program": "our DFT code", "energy_above_hull_meV_per_atom": 54, "magnetic_order": "none"}, "run_times": {"this_property": ["Our DFT code, r²SCAN single point with Bader charges (8 atoms, 864 k-points): 32 s on 4 vCPUs (AMD EPYC)."]}}